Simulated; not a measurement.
{"formula": "Ce5Al", "space_group": "P6/mmm", "property": "orbital make-up of the electronic states", "method": {"name": "r²SCAN, with Löwdin's projections of the states", "program": "our DFT code", "known_error": "In our tests on 61 crystals, our DFT code and VASP agreed within 0.05 eV on a centre and 1 point on a share nine times in ten, but another choice of orbitals often changes a share by 10 to 60% of itself, and typically moves a centre by 0.1 eV, or by 0.3 for an early metal's d and 0.7 for a metal's p."}, "notes": ["Our DFT code projects the states on free atoms' orbitals, made orthogonal by Löwdin's method, and our own script averages over energy, so counts and shares are approximate.", "A shell's centre is the mean energy of the middle 80% of its filled states, over all its element's atoms, and its marks are the means around their 10% and 90% points. Its count includes its share of the bonds, so a formally empty shell has one too.", "Energies are from the Fermi level, and states are counted down to −12 eV, or −17 for Ce 5d and Al 3p. A shell may have gaps between its marks, so its centre is a mean and needn't be a level. Weight in a distant band can pull a mark far out, and the centre too.", "Densities of states are of both spins, and are converged to about 5%, except beside narrow peaks and in dips. Those at the Fermi level are averaged over about 0.1 eV, so beside a steep edge they take in its tail.", "The rest of the states lies in shells that aren't named, such as most elements' outer s, or in no orbital, as between the atoms. Most metals' empty p shells aren't projected on, so their neighbours' counts and shares take in part of that weight.", "The d shell of Ce is wide enough to take in part of the neighbours' states, so its weight in the filled states and at the Fermi level can be too high.", "These states are calculated without spin–orbit coupling, which would split Ce 4f.", "The remaining notes are on the crystal's structure and ground state.", "r²SCAN leaves the 4f electron of trivalent Ce at the Fermi level, which can make an insulator a metal. A partly filled 4f shell has several states in r²SCAN, and a calculation can end in one that is up to 0.1 eV per atom above the lowest.", "r²SCAN can give a metal moments that are too large, or that the real one lacks, and can choose the wrong order."], "caution": "The crystal's structure or ground state is in some doubt; see the notes after the results.", "structure": {"cell": {"a": 5.17, "c": 6.759}, "sites": [["Ce", "1a", 0, 0, 0], ["Ce", "4h", "1/3", "2/3", 0.2836], ["Al", "1b", 0, 0, 0.5]], "relaxed_in": "r²SCAN", "starting_structure": "a calculated one from the Alexandria database"}, "values": {"filled_shells": {"Ce 5d": {"electrons_per_atom": 2.5, "centre_eV": -1.36, "lower_mark_eV": -3.3, "upper_mark_eV": -0.3}, "Ce 4f": {"electrons_per_atom": 1.1, "centre_eV": -0.44, "lower_mark_eV": -1.4, "upper_mark_eV": -0.1}, "Al 3p": {"electrons_per_atom": 1.8, "centre_eV": -1.64, "lower_mark_eV": -2.4, "upper_mark_eV": -0.7}}, "states_at_the_fermi_level_per_eV_per_atom": 1.82, "mean_states_per_eV_per_atom_in_ranges_from_the_fermi_level": {"−1.5 to 0 eV": 1.58, "−0.3 to 0 eV": 2.16, "0 to 0.3 eV": 1.92, "0 to 1.5 eV": 5.41}, "shares_at_the_fermi_level_percent": {"Ce 4f": 68, "Ce 5d": 26, "Al 3p": 1, "the rest": 5}, "states_at_the_fermi_level_per_eV_per_atom_of_its_element": {"Ce 5d": 0.57, "Ce 4f": 1.48, "Al 3p": 0.14}}, "ground_state": {"method": "r²SCAN", "program": "our DFT code", "energy_above_hull_meV_per_atom": 19, "magnetic_order": "antiferromagnetic"}, "notes_on_the_results": {"notes": ["Within 1.5 eV of the Fermi level the density of states, per eV and atom and averaged over about 0.1 eV, is highest (8.28) at +1.45 eV. Within 1.5 eV of the Fermi level it is lowest (1.20) at −1.20 eV.", "The remaining notes are on the crystal's structure and ground state.", "In its magnetic order, a distortion shifts atoms by up to 0.02 Å, which is averaged out in the structure that is given."]}, "run_times": {"this_property": ["Our DFT code, r²SCAN single point with density of states (12 atoms, 192 k-points, 1,125-point k-mesh for the density of states, spin-polarised): 3.7 min on 16 vCPUs (Intel Xeon)."]}}